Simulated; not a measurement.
{"formula": "Ta2Mo4Ga3C3", "space_group": "C2/c", "property": "plasma frequency and Fermi velocity", "method": {"name": "r²SCAN", "program": "The DFT code and BoltzTraP2 26.3.1", "known_error": "In our tests on 28 metals, its plasma frequencies missed the measured ones by 13% in the median and were mostly too high, most of all in the magnets Fe and FeSn, at 1.7 and 2.6 times the measured."}, "notes": ["BoltzTraP2 interpolated the bands from 1357 irreducible k-points. The sums over the Fermi surface are at 300 K, without spin–orbit coupling. The plasma frequency is Drude's, unscreened. All electrons are taken to have one mean free path λ, which isn't calculated. Correlations that make electrons heavier are left out."], "structure": {"cell": {"a": 9.264, "b": 5.361, "c": 13.462, "beta": 103.17}, "sites": [["Ta", "8f", 0.0539, 0.0853, 0.9054], ["Mo", "8f", 0.1126, 0.4221, 0.0862], ["Mo", "8f", 0.2183, 0.4138, 0.4136], ["Ga", "4e", 0, 0.5563, 0.25], ["Ga", "8f", 0.1798, 0.0974, 0.2488], ["C", "4c", 0.25, 0.25, 0], ["C", "8f", 0.0806, 0.2426, 0.4998]], "relaxed_in": "r²SCAN", "starting_structure": "a calculated one from the Open Quantum Materials Database"}, "values": {"plasma_frequency_eV": 3.54, "rms_fermi_velocity_1e5_m_per_s": 3.23, "resistivity_times_mean_free_path_1e-16_ohm_m2": 14.2, "lowest_plasma_frequency_eV": 1.92, "highest_plasma_frequency_eV": 4.26, "resistivity_times_mean_free_path_along_best_axis_1e-16_ohm_m2": 10.3, "resistivity_times_mean_free_path_along_worst_axis_1e-16_ohm_m2": 36.0}, "ground_state": {"method": "r²SCAN", "program": "dft", "energy_above_hull_meV_per_atom": 68, "magnetic_order": "none"}, "notes_on_the_results": {"notes": ["The plasma frequency is 4.26 eV along a, 3.97 along b and 1.92 normal to the ab plane, with a root mean square of 3.54. On their own k-mesh, these sums have 0.62 states per eV and atom at the Fermi level.", "The resistivity times λ is 10.3 × 10⁻¹⁶ Ω m² along a, 11.5 along b and 36.0 normal to the ab plane, with a harmonic mean of 14.2."]}, "run_times": {"this_property": ["r²SCAN single point with band energies, 8 runs (24 atoms, 144 k-points): from 26 s (bands at 70 k-points) to 1.9 min (bands at 678 k-points) on 16 vCPUs, summing to 9.2 min.", "BoltzTraP2, band interpolation and Boltzmann transport, 4 runs (24 atoms, 14 bands): from 3 s (199 irreducible k-points) to 6 s (1,357 irreducible k-points) on 4 vCPUs (AMD EPYC), summing to 18 s.", "Together these used 2.5 vCPU-hours."]}}